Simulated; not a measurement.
{"formula": "NaYPd6O8", "space_group": "Pm-3", "property": "relaxed structure and formation energy", "method": {"name": "r²SCAN", "program": "dft", "known_error": "On oxides and halides in our tests, it missed measured formation enthalpies by 0.07 eV per atom and volumes by 1% on average. Its competing phases and elements may have used any of our builds. Put on one zero, their energies agreed within 0.13 meV per atom in nine of ten, but about one magnetic run in fifty ended in another state."}, "notes": ["A learned potential took the relaxation's first steps, and DFT finished it. No distortion of lower symmetry was looked for, except any that an order of spins or orbitals brings, so the crystal may be unstable against one.", "The hull is built from a list of measured and predicted phases of these elements, in the same method. Most of those were relaxed by a learned potential and then loosely by DFT, which in a few left the potential's cell as it was.", "In our tests the cohesive energies of 22 transition metals missed by 0.4 eV per atom on average, and a compound carries its elements' errors in proportion.", "Our list of phases has no other structure of this formula, so none was compared.", "The relaxed crystal is itself among the listed phases, one from the Materials Project."], "caution": "Some of these results are doubtful; see the notes after them.", "structure": {"cell": {"a": 5.754}, "sites": [["Na", "1a", 0, 0, 0], ["Y", "1b", 0.5, 0.5, 0.5], ["Pd", "6f", 0.2489, 0, 0.5], ["O", "8i", 0.2586, 0.2586, 0.2586]], "relaxed_in": "r²SCAN", "before_relaxation": {"source": "a calculated one from the Materials Project", "space_group": "Pm-3", "cell": {"a": 5.832}, "sites": [["Na", "1a", 0, 0, 0], ["Y", "1b", 0.5, 0.5, 0.5], ["Pd", "6f", 0.2482, 0, 0.5], ["O", "8i", 0.2581, 0.2581, 0.2581]]}}, "values": {"formation_energy_eV_per_atom": -1.269, "energy_above_hull_meV_per_atom": 0, "cohesive_energy_eV_per_atom": 4.55, "band_gap_eV": 0.0, "states_at_fermi_level_per_eV_per_atom": 0.14, "unenhanced_sommerfeld_coefficient_mJ_per_K2_per_mol_of_atoms": 0.34, "density_g_per_cm3": 7.66, "volume_Å3_per_atom": 11.91, "magnetic_order": "none", "dimensions_of_bonding": 3, "is_polar": false, "nearest_neighbours_Å": {"Pd–O": 2.04, "Y–O": 2.41, "Na–O": 2.58}, "neighbours": {"Na": "8 O at 2.58 Å [NaO₈ cube]", "Y": "8 O at 2.41 Å [YO₈ cube]", "Pd": "4 O at 2.04 Å and 2 Pd at 2.86 and 2.89 Å [PdO₄ square, angles 86 to 94°]", "O": "3 Pd at 2.04 Å, 1 Y at 2.41 Å and 1 Na at 2.58 Å"}, "shortest_distances_of_other_pairs_Å": {"Na–Pd": 3.21, "Y–Pd": 3.22}, "lowest_mixture_of_other_formulas": [{"formula": "NaPd3O4", "space_group": "Pm-3n", "share_of_atoms": 0.5, "formation_energy_eV_per_atom": -0.891, "structure_is_from": "the Materials Project"}, {"formula": "YPd2O4", "space_group": "I4_1/a", "share_of_atoms": 0.438, "formation_energy_eV_per_atom": -1.806, "structure_is_from": "the Materials Project"}, {"formula": "Pd", "share_of_atoms": 0.062}], "energy_above_that_mixture_meV_per_atom": -33}, "notes_on_the_results": {"notes": ["The states at the Fermi level are averaged over about 0.1 eV. Its bands overlap so little that this average may be what gives it most of them, so they and the Sommerfeld coefficient are only rough.", "Through its 8 O, Na shares edges with 12 Pd, and corners with 8 Y. Through its 8 O, Y shares edges with 12 Pd, and corners with 8 Na. Through its 4 O, Pd shares edges with 2 Na and 2 Y, and corners with 8 Pd (Pd–O–Pd 120°).", "The formation energy is relative to bcc Na, hcp Y (ferromagnetic in r²SCAN, unlike the real metal; the moments lower that metal by about 40 meV per Y atom), fcc Pd (ferromagnetic in r²SCAN, unlike the real metal; the moments lower that metal by about 10 meV per Pd atom) and O₂ molecules.", "No lower state came from starting with parallel or opposed spins.", "It has no gap, as the valence and conduction bands overlap, by at least 0.10 eV.", "Its bands, in r²SCAN, touch or overlap only slightly, and that functional can close a real gap."]}, "run_times": {"relaxation_and_ground_state": ["The learned potential PET-MAD, first guess at the structure, which DFT may not use (16 atoms): 11 s on 4 vCPUs (AMD EPYC).", "r²SCAN single point, 8 runs (16 atoms): from 7 s (5×5×5 k-mesh, light settings) to 22 s (5×5×5 k-mesh, spin-polarised, light settings) on 4 vCPUs, summing to 1.9 min.", "r²SCAN single point, 3 runs (32 atoms, spin-polarised, light settings): from 11 s (4×4×4 k-mesh) to 29 s (64 k-points) on 16 vCPUs (AMD EPYC), summing to 52 s.", "r²SCAN relaxation (16 atoms, 250 k-points, 5 steps): 6 s on 16 vCPUs (AMD EPYC).", "r²SCAN single point with band energies, 2 runs (16 atoms, 250 k-points): 9 s (bands at 69 k-points) and 18 s (bands at 249 k-points) on 16 vCPUs (AMD EPYC).", "r²SCAN single point with band energies (16 atoms, 250 k-points, bands at 19 k-points): 15 s on 4 vCPUs (Intel Xeon).", "Together these used 32 vCPU-minutes."]}}